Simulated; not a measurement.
{"formula": "MnPdAsO6", "space_group": "C2/c", "property": "Bader charges", "method": {"name": "r²SCAN+U (U = 1.7 eV on Mn), with Bader's analysis of the density", "program": "our DFT code", "known_error": "In our tests on over 100 crystals, our DFT code's and VASP's mean charges of an element differed by 0.01 e in the median, and by about 0.3 e at most, in perchlorates, where our DFT code's match a calculation with all the electrons."}, "notes": ["A Bader charge is not an oxidation state: in a salt it's usually smaller, and in an alloy it also counts how the atoms share the space.", "Our own script averages the atoms' charges, and gives any maximum of the density on a bond between two like atoms of a non-metal or metalloid to those atoms.", "The remaining notes are on the crystal's structure and ground state.", "In our tests on oxides, the gap in r²SCAN with a U missed measured ones by 0.5 eV on average, and was about as often too wide as too narrow.", "r²SCAN+U can choose the wrong magnetic order, or give one to a crystal that really has none.", "With a U, an order of the d orbitals can distort a crystal far more than it really does."], "structure": {"cell": {"a": 4.851, "b": 8.623, "c": 8.713, "beta": 92.65}, "sites": [["Mn", "4a", 0, 0, 0], ["Pd", "4e", 0, 0.3437, 0.25], ["As", "4e", 0, 0.6777, 0.25], ["O", "8f", 0.1606, 0.4809, 0.871], ["O", "8f", 0.165, 0.1705, 0.8709], ["O", "8f", 0.2004, 0.179, 0.3646]], "relaxed_in": "r²SCAN+U (U = 1.7 eV on Mn)", "starting_structure": "a calculated one from the Alexandria database"}, "values": {"mean_charges_e": {"Mn": 1.92, "Pd": 1.55, "As": 2.86, "O": -1.06}, "mean_basin_volumes_Å3": {"Mn": 8.3, "Pd": 10.5, "As": 5.8, "O": 11.1}}, "ground_state": {"method": "r²SCAN+U", "program": "our DFT code", "energy_above_hull_meV_per_atom": 46, "magnetic_order": "ferromagnetic"}, "notes_on_the_results": {"notes": ["The remaining notes are on the crystal's structure and ground state.", "The crystal's relaxation began in space group P-31c with 18 atoms in the primitive cell, and didn't keep that symmetry."]}, "run_times": {"this_property": ["Our DFT code, r²SCAN+U single point with Bader charges (18 atoms, 256 k-points, spin-polarised): 33 s on 16 vCPUs (AMD EPYC)."]}}